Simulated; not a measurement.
{"formula": "CsNa3I4", "space_group": "Cmmm", "property": "effective masses", "method": {"name": "r²SCAN+rVV10 without spin–orbit coupling or phonons, as the bare bands' conductivity masses, averaged over each edge's carriers at 300 K", "program": "The DFT code and BoltzTraP2 26.3.1", "known_error": "In our tests against HSE06 with spin–orbit coupling, r²SCAN's mean masses were 8% off for the electrons of 12 semiconductors and 13% off for the holes of nine, which were mostly too light."}, "notes": ["A carrier's mass is the harmonic mean over directions.", "The distance to the next band is the least at one k-point, among the states within 0.1 eV of the edge.", "Spin–orbit coupling on its heavy atoms can change the masses markedly.", "The remaining notes are on the crystal's structure and ground state.", "The gap of a halide in r²SCAN+rVV10 is typically 25 to 35% too narrow, by our tests.", "With spin–orbit coupling a gap in r²SCAN+rVV10 is usually too narrow, so it needn't be nearer the real one than the gap without."], "structure": {"cell": {"a": 9.747, "b": 13.562, "c": 4.702}, "sites": [["Cs", "2a", 0, 0, 0], ["Na", "2b", 0.5, 0, 0], ["Na", "4f", 0.25, 0.25, 0.5], ["I", "4h", 0.2842, 0, 0.5], ["I", "4i", 0, 0.2667, 0]], "relaxed_in": "r²SCAN+rVV10", "starting_structure": "a calculated one from the Alexandria database"}, "values": {"electron_mass_mₑ": 0.33, "electron_masses_by_direction_mₑ": {"along a": 0.32, "along c": 0.33, "along b": 0.33}, "electron_density_of_states_mass_mₑ": 0.32, "effective_density_of_conduction_states_at_300_K_per_cm3": 4.6e+18, "conduction_bottom_at": "Γ", "distance_to_the_next_conduction_band_eV": 0.99, "hole_mass_mₑ": 2.0, "hole_masses_by_direction_mₑ": {"along a": 1.0, "along c": 3.0, "along b": 5.4}, "hole_density_of_states_mass_mₑ": 2.8, "effective_density_of_valence_states_at_300_K_per_cm3": 1.1e+20, "valence_top_at": "Γ", "distance_to_the_next_valence_band_eV": 0.0}, "ground_state": {"method": "r²SCAN+rVV10", "program": "dft", "energy_above_hull_meV_per_atom": 67, "magnetic_order": "none"}, "run_times": {"this_property": ["r²SCAN+rVV10 single point with band energies, 2 runs (8 atoms, 32 k-points): 11 s (bands at 44 k-points) and 13 s (bands at 42 k-points) on 4 vCPUs (Intel Xeon).", "r²SCAN+rVV10 single point with band energies, 4 runs (8 atoms, 32 k-points): from 9 s (bands at 258 k-points) to 21 s (bands at 320 k-points) on 16 vCPUs (Intel Xeon), summing to 54 s.", "BoltzTraP2, band interpolation and Boltzmann transport (8 atoms, 7 bands, 549 irreducible k-points): 19 s on 4 vCPUs (AMD EPYC).", "Together these used 17 vCPU-minutes."]}}